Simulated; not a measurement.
{"formula": "CaPdCu4", "space_group": "F-43m", "property": "plasma frequency and Fermi velocity", "method": {"name": "r²SCAN", "program": "The DFT code and BoltzTraP2 26.3.1", "known_error": "In our tests on 28 metals, its plasma frequencies missed the measured ones by 13% in the median and were mostly too high, most of all in the magnets Fe and FeSn, at 1.7 and 2.6 times the measured."}, "notes": ["BoltzTraP2 interpolated the bands from 511 irreducible k-points. The sums over the Fermi surface are at 300 K, without spin–orbit coupling. The plasma frequency is Drude's, unscreened. All electrons are taken to have one mean free path λ, which isn't calculated. Correlations that make electrons heavier are left out."], "structure": {"cell": {"a": 7.017}, "sites": [["Ca", "4a", 0, 0, 0], ["Pd", "4c", 0.25, 0.25, 0.25], ["Cu", "16e", 0.6242, 0.6242, 0.6242]], "relaxed_in": "r²SCAN", "starting_structure": "a calculated one from the Alexandria database"}, "values": {"plasma_frequency_eV": 4.94, "rms_fermi_velocity_1e5_m_per_s": 7.16, "resistivity_times_mean_free_path_1e-16_ohm_m2": 14.6}, "ground_state": {"method": "r²SCAN", "program": "dft", "energy_above_hull_meV_per_atom": 44, "magnetic_order": "none"}, "notes_on_the_results": {"notes": ["On their own k-mesh, these sums have 0.26 states per eV and atom at the Fermi level."]}, "run_times": {"this_property": ["r²SCAN single point with band energies, 6 runs (6 atoms, 8×8×8 k-mesh): from 19 s (bands at 45 k-points) to 47 s (bands at 320 k-points) on 4 vCPUs (Intel Xeon), summing to 3.2 min.", "r²SCAN single point with band energies (6 atoms, 8×8×8 k-mesh, bands at 511 k-points): 11 s on 16 vCPUs (AMD EPYC).", "BoltzTraP2, band interpolation and Boltzmann transport, 4 runs (6 atoms, 4 bands): from 7 s (45 irreducible k-points) to 11 s (511 irreducible k-points) on 4 vCPUs (AMD EPYC), summing to 33 s.", "Together these used 18 vCPU-minutes."]}}